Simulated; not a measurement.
{"formula": "Ca4SnBi2", "space_group": "C2/m", "property": "band gap", "method": {"name": "HSE06, without phonons or spin–orbit coupling, but for the values that name the coupling", "program": "dft", "known_error": "In our tests HSE06 closed several narrow gaps, of up to 0.3 eV, and an optical one of 0.75 eV. A zero can also be false where the real crystal has a lower symmetry."}, "notes": ["The change that spin–orbit coupling makes to the gap is from HSE06 made self-consistent with it.", "A gap that the coupling opens usually lies between inverted bands.", "The remaining notes are on the crystal's structure and ground state.", "The ground state's two gaps alone don't show whether spin–orbit coupling has inverted the bands."], "caution": "The crystal's structure or ground state is in some doubt; see the notes after the results.", "structure": {"cell": {"a": 12.202, "b": 4.898, "c": 9.015, "beta": 121.57}, "sites": [["Ca", "4i", 0.0823, 0, 0.3862], ["Ca", "4i", 0.3266, 0, 0.9413], ["Sn", "2a", 0, 0, 0], ["Bi", "4i", 0.3308, 0, 0.3206]], "relaxed_in": "r²SCAN+rVV10", "starting_structure": "a calculated one from the Alexandria database"}, "values": {"band_gap_eV": 0.0, "band_gap_with_spin_orbit_eV": 0.07}, "ground_state": {"method": "r²SCAN+rVV10", "program": "dft", "energy_above_hull_meV_per_atom": 117, "band_gap_eV": 0.0, "band_gap_with_spin_orbit_eV": 0.06, "magnetic_order": "none"}, "notes_on_the_results": {"notes": ["The bands touch, cross or nearly do, so any gap is under 0.05 eV.", "The band edges aren't followed once the gap has closed, so how far the bands overlap or have crossed is unknown.", "The remaining notes are on the crystal's structure and ground state.", "The ground state's bands, in r²SCAN+rVV10, touch or overlap only slightly, and that functional can close a real gap."]}, "run_times": {"this_property": ["HSE06 single point with band energies (7 atoms, 81 k-points, bands at 9 k-points): 32 s on 16 vCPUs (Intel Xeon).", "HSE06+SOC single point with band energies, 5 runs (7 atoms, 81 k-points): from 4.3 min (bands at 3 k-points) to 5.6 min (bands at 10 k-points) on 16 vCPUs (Intel Xeon), summing to 25 min.", "Together these used 6.9 vCPU-hours."]}}